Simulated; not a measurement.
{"formula": "Mg5Ag4", "space_group": "P6_3/mcm", "property": "relaxed structure and formation energy", "method": {"name": "r²SCAN", "program": "dft", "known_error": "On alloys and other crystals with few anions or none in our tests, it missed measured formation enthalpies by 0.05 eV per atom and volumes by 1.5% on average. Its competing phases and elements may have used any of our builds. Put on one zero, their energies agreed within 0.13 meV per atom in nine of ten, but about one magnetic run in fifty ended in another state."}, "notes": ["A learned potential took the relaxation's first steps, and DFT finished it. No distortion of lower symmetry was looked for, except any that an order of spins or orbitals brings, so the crystal may be unstable against one.", "The hull is built from a list of measured and predicted phases of these elements, in the same method. Most of those were relaxed by a learned potential and then loosely by DFT, which in a few left the potential's cell as it was.", "In our tests the cohesive energies of 22 transition metals missed by 0.4 eV per atom on average, and a compound carries its elements' errors in proportion.", "The states at the Fermi level are averaged over about 0.1 eV.", "A label such as Mg1 counts that element's sites, in the structure's order.", "The formation energy is relative to hcp Mg and fcc Ag.", "Our list of phases has no other structure of this formula, so none was compared."], "structure": {"cell": {"a": 8.219, "c": 5.758}, "sites": [["Mg", "4d", "1/3", "2/3", 0], ["Mg", "6g", 0.2971, 0, 0.25], ["Ag", "2b", 0, 0, 0], ["Ag", "6g", 0.6314, 0, 0.25]], "relaxed_in": "r²SCAN", "before_relaxation": {"source": "a calculated one from the Alexandria database", "space_group": "P6_3/mcm", "cell": {"a": 8.315, "c": 5.768}, "sites": [["Mg", "4d", "1/3", "2/3", 0], ["Mg", "6g", 0.2974, 0, 0.25], ["Ag", "2b", 0, 0, 0], ["Ag", "6g", 0.6308, 0, 0.25]]}}, "values": {"formation_energy_eV_per_atom": -0.157, "energy_above_hull_meV_per_atom": 37, "cohesive_energy_eV_per_atom": 2.38, "band_gap_eV": 0.0, "states_at_fermi_level_per_eV_per_atom": 0.23, "unenhanced_sommerfeld_coefficient_mJ_per_K2_per_mol_of_atoms": 0.54, "density_g_per_cm3": 5.45, "volume_Å3_per_atom": 18.71, "magnetic_order": "none", "dimensions_of_bonding": 3, "is_polar": false, "nearest_neighbours_Å": {"Mg–Ag": 2.75, "Mg–Mg": 2.88}, "neighbours": {"Mg1": "8 Mg (2 at 2.88 and 6 at 3.24 Å) and 6 Ag at 2.98 Å", "Mg2": "7 Ag at 2.75 to 2.94 Å and 4 Mg at 3.24 Å", "Ag1": "6 Mg at 2.83 Å and 8 Ag (2 at 2.88 and 6 at 3.35 Å)", "Ag2": "9 Mg at 2.75 to 2.98 Å and 2 Ag at 3.35 Å"}, "lowest_mixture_of_other_formulas": [{"formula": "MgAg", "space_group": "Pm-3m", "share_of_atoms": 0.667, "formation_energy_eV_per_atom": -0.211, "structure_is_from": "the Materials Project"}, {"formula": "Mg2Ag", "space_group": "Fd-3m", "share_of_atoms": 0.333, "formation_energy_eV_per_atom": -0.16, "structure_is_from": "Alexandria"}], "energy_above_that_mixture_meV_per_atom": 37}, "notes_on_the_results": {"notes": ["The relaxed crystal is itself among the listed phases, one from Alexandria.", "No lower state came from starting with parallel spins.", "Its electrons could fill whole bands, but these overlap the next by at least 1.42 eV."]}, "run_times": {"relaxation_and_ground_state": ["The learned potential PET-MAD, first guess at the structure, which DFT may not use (18 atoms): 11 s on 4 vCPUs (AMD EPYC).", "r²SCAN single point, 3 runs (18 atoms): from 19 s (150 k-points, light settings) to 36 s (324 k-points) on 4 vCPUs (Intel Xeon), summing to 80 s.", "r²SCAN single point, 2 runs (18 atoms, 150 k-points, spin-polarised, light settings): 5 s each on 16 vCPUs (AMD EPYC).", "r²SCAN relaxation, 2 runs (18 atoms, 4 steps): 10 s (324 k-points) and 12 s (175 k-points) on 16 vCPUs.", "r²SCAN single point with band energies (18 atoms, 175 k-points, bands at 78 k-points): 9 s on 16 vCPUs (AMD EPYC).", "Together these used 17 vCPU-minutes."]}}